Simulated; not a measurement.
{"formula": "Na3Tl2AcO6", "space_group": "C2/m", "property": "spin–orbit splittings at the band edges", "method": {"name": "r²SCAN with spin–orbit coupling", "program": "dft", "known_error": "In our tests on 11 semiconductors with no atom heavier than tellurium, r²SCAN's split-off energies were typically 5% under the measured ones (in Carrier and Wei, arXiv:cond-mat/0403409), while its gaps are usually too narrow, and its spin splittings have had only one test against measurement (Sakano et al., arXiv:1205.3005)."}, "notes": ["The bands, and so the gap, were made self-consistent with spin–orbit coupling, with no atom moved.", "The crystal has an inversion, which with time reversal keeps every level twofold, so no band's spins are split.", "Coordinates of k are in the reciprocal axes of the conventional cell.", "The remaining notes are on the crystal's structure and ground state.", "With spin–orbit coupling a gap in r²SCAN is usually too narrow, so it needn't be nearer the real one than the gap without."], "values": {"r²SCAN_gap_without_the_coupling_eV": 0.93, "r²SCAN_gap_with_the_coupling_eV": 0.8, "valence_top_at": "zone-boundary point k = (0.5, 0.5, −0.5)", "conduction_bottom_at": "Γ", "valence_spin_splitting_meV": 0, "valence_spin_splitting_coefficient_α_eV_Å": 0, "conduction_spin_splitting_meV": 0, "conduction_spin_splitting_coefficient_α_eV_Å": 0}, "structure": {"cell": {"a": 15.124, "b": 3.52, "c": 6.874, "beta": 102.91}, "sites": [["Na", "2a", 0, 0, 0], ["Na", "4i", 0.3246, 0, 0.6731], ["Tl", "4i", 0.3313, 0, 0.1592], ["Ac", "2c", 0, 0, 0.5], ["O", "4i", 0.1688, 0, 0.6097], ["O", "4i", 0.1756, 0, 0.0677], ["O", "4i", 0.4898, 0, 0.2414]], "relaxed_in": "r²SCAN", "starting_structure": "a calculated one from the Alexandria database"}, "ground_state": {"method": "r²SCAN", "program": "dft", "energy_above_hull_meV_per_atom": 68, "magnetic_order": "none"}, "notes_on_the_results": {"notes": ["Without the coupling, neither edge is a threefold level that lies clear of the other bands, so no split-off energy is given.", "The remaining notes are on the crystal's structure and ground state.", "At its size, the gap in r²SCAN is typically 20 to 40% too narrow, by our tests, and can be under half the real one."]}, "run_times": {"this_property": ["r²SCAN+SOC single point with band energies (12 atoms, 96 k-points, with a search for the band edges over many further k-points): 3.0 min on 16 vCPUs (Intel Xeon)."]}}